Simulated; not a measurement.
{"material": "P4/mmm CoPt(101) on P6₃/mmc Nb₂AlC(0001)", "family": "joints between two conductors", "design": {"substrate": "Nb2AlC", "film": "CoPt", "fit": 1}, "method": "One abrupt interface between two stoichiometric slabs in vacuum, at 0 K, with the film strained to the substrate. Indices are on the axes of each space group's standard setting. Each crystal was relaxed beforehand in r²SCAN+rVV10 in VASP. The learned potential PET-MAD ranked its faces and endings, and with D3 chose the arrangement, and but for magnetic metals and some other magnets set the film's thinning and inner displacements and each slab's far face, which DFT holds as they are. r²SCAN+rVV10 in our DFT code (PAW, 480 eV, dipole correction) relaxed up to 6 Å on each side of the interface, and the same atoms of each slab alone, for up to three pairs of endings. The values are those of the pair with the highest work of separation less the cost of its two cuts, which is the potential's less what the bare slabs gain in DFT.", "check_against_measurements": {"summary": "The works were compared with published values for 30 pairs. The 6 pairs of solid elements, whose values rest on estimated surface energies, were 0.27 J/m² off (root mean square), but the 24 of a metal on a carbide, nitride or boride, mostly measured as liquid drops and then raised by 28% (the median by which the solid metals' calculated surface energies exceed their liquids' measured surface tensions), were 1.3 J/m² too high on average, and their differences hardly beat predicting none (1.15 against 1.26 J/m²). The work functions of 41 faces, nearly all of elements, were 0.31 eV off, and 0.11 eV too low on average. Works between other compounds, and the distance, are unchecked. About a fifth of the library was added after this comparison: most of its magnets, ordered alloys and semimetals, every crystal of over 24 atoms, and those with Pr, Nd or a noble gas.", "properties": {"work of separation": {"bar": "missed, with an error in a change of 1.18 J/m², against a bar of 0.45 and 1.44 for predicting no change", "least_change_taken_as_resolved": "1.45 J/m²"}, "contact potential": {"bar": "missed, with an error in a change of 0.41 eV, against a bar of 0.30 and 0.82 for predicting no change", "least_change_taken_as_resolved": "0.45 eV"}}}, "warnings": ["Nothing tests how far the two crystals would react in time, or whether this interface could be grown. Other faces, endings or oxygen contents can give very different values."], "substrate": {"formula": "Nb2AlC", "space_group": "P6_3/mmc", "lattice_lengths_A": [3.097, 3.097, 13.922], "face": "(0001)", "cells_in_the_ending": 1, "outer_planes_before_relaxing": "Nb, C at 1.3 Å, Nb at 2.5 Å", "on_the_relaxed_bare_face": "each element's outermost atom lies at a depth of 0.0 Å for Nb, 1.2 Å for C and 4.7 Å for Al", "bare_work_function_eV": 4.83}, "film": {"formula": "CoPt", "space_group": "P4/mmm", "lattice_lengths_A": [2.672, 2.672, 3.711], "face": "(101)", "cells_in_the_ending": 1, "outer_planes_before_relaxing": "CoPt, CoPt at 2.2 Å", "on_the_relaxed_bare_face": "each element's outermost atom lies at a depth of 0.0 Å for Pt and 0.1 Å for Co", "note": "The lattice lengths are the unstrained crystal's, and the bare levels the strained film's.", "bare_work_function_eV": 5.08}, "fit": "2 cells of CoPt(101) on 3 of Nb₂AlC(0001), with [11-1] along [1-100], in 24.9 Å² and 48 atoms; the film is strained by +1.6% and +0.4% in the plane and −1.1% along its normal", "values": {"work_of_separation_J_per_m2": 5.16, "shortest_distance_across_A": 2.5, "contact_potential_eV": 0.25}, "standard_errors": {}, "definitions": {"work_of_separation_J_per_m2": "The energy to part the interface into two relaxed slabs, with the film still strained.", "shortest_distance_across_A": "The shortest distance between an atom of the substrate and one of the film.", "contact_potential_eV": "The film's work function less the substrate's, on the bare faces that join."}, "search": ["the learned potential PET-MAD, with D3's dispersion, relaxed 32 placings of 2 pairs of endings, and has a work of separation of 6.11 J/m² for this one", "Nb₂AlC ends, before relaxing and in one cell of its face, in Nb, C at 1.3 Å, Nb at 2.5 Å", "CoPt ends, before relaxing and in one cell of its face, in CoPt, CoPt at 2.2 Å", "CoPt's (101) is (111) on the fcc-like axes that are often used for it", "the potential has no spin, and was given Ni in place of Co", "in the search, ferromagnetic CoPt kept its bulk's structure throughout"], "other_endings": ["in the same DFT with Nb₂AlC ending in Al, Nb at 2.2 Å, which ranks 0.89 J/m² behind: contact potential +0.86 eV and work of separation 4.26 J/m², with a bare work function of 4.22 eV for Nb₂AlC and Co–Al nearest across (its joined cell's furthest atom, of Al, moved 0.24 Å)"], "bonding": "shortest distance across 2.50 Å (Co–Nb, the film's atom first); contacts within 1.17 times their covalent radii and 0.7 Å of both atoms' shortest: Co–Nb 12.0 per nm² at 2.50–3.16 Å, Pt–Nb 24.1 per nm² at 2.59–3.04 Å", "structure": {"cell_A": [[0.0, 5.363, 0.0], [-4.645, -2.682, 0.0], [0.0, 0.0, 38.4]], "symbols": "Al Nb C Nb Al Nb C Nb Al Nb C Nb Al Nb C Nb Al Nb C Nb Al Nb C Nb Co Pt Co Pt Co Pt Co Pt Co Pt Co Pt Co Pt Co Pt Co Pt Co Pt Co Pt Co Pt", "substrate_atoms": 24, "positions_from_the_learned_potential_A": [[-3.09, 1.79, 6.89], [-1.55, 0.89, 9.11], [-3.1, 0.0, 10.35], [-3.1, 1.79, 11.6], [-1.55, 0.89, 13.83], [-3.1, 1.78, 16.07], [-3.09, 0.01, 17.33], [-1.52, 0.93, 18.56], [-4.64, -0.9, 6.89], [-3.1, 3.57, 9.11], [-0.0, 0.0, 10.35], [-0.0, 1.79, 11.6], [-3.1, -1.79, 13.83], [-4.64, -0.9, 16.05], [-0.0, 5.35, 17.34], [-3.08, 3.58, 18.51], [-1.54, 4.47, 6.89], [-0.0, 3.57, 9.11], [-1.55, 2.68, 10.35], [-1.55, 4.47, 11.6], [-0.0, 3.58, 13.83], [-1.54, -0.89, 16.07], [-1.54, 2.67, 17.27], [-0.03, 3.52, 18.56], [-1.22, 1.26, 31.51], [-3.55, -0.08, 31.51], [-0.43, 2.64, 29.36], [-0.43, -0.05, 29.36], [-4.28, 1.33, 27.21], [-4.28, -1.35, 27.21], [-1.17, 1.36, 25.07], [-3.49, 0.02, 25.07], [-0.38, 2.73, 22.92], [-0.38, 0.05, 22.92], [-1.9, 0.08, 20.78], [-4.23, -1.26, 20.78], [-3.55, 2.6, 31.51], [-1.22, 3.94, 31.51], [-2.75, -1.39, 29.36], [-2.75, 1.29, 29.36], [-1.96, -0.01, 27.21], [-1.96, 2.67, 27.21], [-3.49, 2.7, 25.07], [-1.17, 4.04, 25.07], [-2.7, -1.29, 22.92], [-2.7, 1.39, 22.92], [-4.23, 1.42, 20.78], [-1.9, 2.77, 20.78]], "relaxed_positions_A": [[-3.09, 1.79, 6.89], [-1.55, 0.89, 9.11], [-3.1, 0.0, 10.35], [-3.1, 1.79, 11.6], [-1.55, 0.89, 13.83], [-3.1, 1.77, 16.06], [-3.1, 0.0, 17.32], [-1.54, 0.92, 18.55], [-4.64, -0.9, 6.89], [-3.1, 3.57, 9.11], [-0.0, 0.0, 10.35], [0.0, 1.79, 11.6], [-3.1, -1.79, 13.83], [-4.64, -0.9, 16.05], [-0.0, 5.35, 17.34], [-3.08, 3.58, 18.51], [-1.54, 4.47, 6.89], [-0.0, 3.57, 9.11], [-1.55, 2.68, 10.35], [-1.55, 4.47, 11.6], [0.0, 3.58, 13.83], [-1.54, -0.89, 16.06], [-1.55, 2.67, 17.26], [-0.05, 3.52, 18.56], [-1.21, 1.28, 31.57], [-3.53, -0.06, 31.57], [-0.42, 2.65, 29.43], [-0.42, -0.03, 29.43], [-4.27, 1.34, 27.28], [-4.27, -1.34, 27.28], [-1.15, 1.37, 25.15], [-3.48, 0.03, 25.13], [-0.36, 2.78, 22.98], [-0.35, 0.09, 22.99], [-1.91, -0.04, 20.87], [-4.26, -1.24, 20.75], [-3.53, 2.62, 31.57], [-1.21, 3.96, 31.57], [-2.74, -1.37, 29.43], [-2.74, 1.31, 29.43], [-1.95, 0.0, 27.28], [-1.95, 2.68, 27.28], [-3.48, 2.72, 25.14], [-1.15, 4.05, 25.13], [-2.7, -1.29, 22.98], [-2.66, 1.42, 23.0], [-4.18, 1.44, 20.93], [-1.89, 2.75, 20.76]], "largest_force_eV_per_A": 0.047}, "run_times": ["structure search with the learned potential PET-MAD and D3 (48 atoms): 72 s on 16 vCPUs (Intel Xeon).", "r²SCAN+rVV10 relaxation of a slab in our DFT code, 5 runs (24 to 48 atoms): 28 to 1,522 s each on 16 vCPUs (AMD EPYC, Intel Xeon).", "r²SCAN+rVV10 single point of a slab in our DFT code, 5 runs (24 to 48 atoms): 36 to 2,104 s each on 16 vCPUs (AMD EPYC, Intel Xeon)."]}